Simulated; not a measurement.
{"material": "ZrNiSi", "space_group": "Pnma (62)", "method": "Plane-wave PAW DFT in our DFT code, on a perfect, fully ordered crystal, which may really be disordered, or stable only at another pressure or temperature. The main method, r²SCAN, relaxed it at 0 K within its space group, and searched its primitive cell for a lower electronic or magnetic state. Its Fermi surface is in r²SCAN, PBEsol, LAK (the meta-GGA of Lebeda, Aschebrock and Kümmel), HSE06 and r²SCAN with spin–orbit coupling, all from that structure and any moments, with no further search. Spin–orbit coupling is left out unless it's named. The interpolated bands were cut into sheets at a row of energies, for a thermal mean at 295 K, and Chambers's formula was summed over the electrons' semiclassical orbits on them, without magnetic breakdown. Except in any section on phonons, the scattering isn't calculated. Every state is assumed to have either the same mean free path λ or the same relaxation time, whose size then cancels from the weak-field Hall coefficient.", "definitions": "The Hall tensor R is that of E = (R B) × J, and is negative for electrons. Its mean is a third of its trace. The Hall density is 1/|eR|, from that mean, and counts the carriers only for a single round pocket. ρλ is the resistivity times an equal path, and its mean is that of the mean conductivity. The Hall mobility is the size of the mean R over the mean resistivity, so in an anisotropic metal it mixes directions. It's left out where the anisotropy is extreme, or puts it above the mobility for every choice of axes. The ballistic conductance is per area of the named plane. x lies along a, y in the plane of a and b, and z at right angles to both.", "tests": "Our tests, as shares of a Hall tensor's largest component (or of 0.5e-10 m³/C, if that is more), for assumed scattering: in the main method, finer meshes and sheets moved about 4,000 metals' tensors at 0 K by a median 0.3%, about one in 100 by over 10%, and the worst by 56%. Our own sum over the triangles stands in for the orbits where the usual sheets failed, where ρλ differs over tenfold between directions, or where the tensors at 0 and 295 K lie very far apart. In PBEsol, VASP with BoltzTraP2 repeated 131 cells of up to 8 atoms within a median 2.5% for equal paths and 5% for equal times, though a tenth were over about 20% off, and the worst 73%. The finer settings moved the mean transverse magnetoresistance at 100 T nm by a median 0.3% of itself and up to 20%, where it's over 0.001%. HSE06's k-mesh is twice as coarse as the others', and neither it nor the phonons' meshes were tested.", "lab_check": "Our Hall coefficients missed their lab check, which was fixed beforehand for equal paths. In 15 nonmagnetic compounds at room temperature, two of them silicides and none an aluminide, the main method's differed from the measured ones by a median 59%, with one sign wrong, and 5 of 14 elements' signs were wrong too. For equal times the compounds' differed by 57%, with no sign wrong. With the phonons' own scattering they differed by 39%, with no sign wrong, in the 14 that gave a value. Most of the measurements are of films or were read off figures, and three doubtful ones were left out. Other studies of three of our worst misses, which we looked for only afterwards, differ from those used by up to tenfold and lie nearer to ours, so these figures may overstate our errors up to twofold.", "series": ["Crystals in Pnma with 4 Ni, 4 Si and 4 X in the primitive cell: Hall coefficients", "Crystals in Pnma with 4 Si, 4 Zr and 4 X in the primitive cell: Hall coefficients", "Crystals in Pnma with 4 Ni, 4 Zr and 4 X in the primitive cell: Hall coefficients"], "doubts": ["Some of these results are doubtful; see the notes after them."], "with_the_phonons'_scattering": "Its phonons weren't calculated, so its stability is unchecked too.", "Hall_coefficient_at_295_K_for_assumed_scattering_1e-10_m3_C": {"r²SCAN": {"equal_mean_free_paths": {"field along a": -109.0, "field along b": 3.37, "field along c": 48.9, "mean": -19.0}, "equal_relaxation_times": {"field along a": -99.3, "field along b": 20.4, "field along c": 65.9, "mean": -4.34}}, "PBEsol": {"equal_mean_free_paths": {"field along a": -92.8, "field along b": -7.56, "field along c": 36.1, "mean": -21.4}, "equal_relaxation_times": {"field along a": -79.3, "field along b": 11.5, "field along c": 58.0, "mean": -3.28}}, "LAK": {"equal_mean_free_paths": {"field along a": -120.0, "field along b": 15.7, "field along c": 56.5, "mean": -15.8}, "equal_relaxation_times": {"field along a": -110.0, "field along b": 26.1, "field along c": 67.2, "mean": -5.42}}, "HSE06": {"equal_mean_free_paths": {"field along a": -192.0, "field along b": 49.3, "field along c": 83.8, "mean": -19.6}, "equal_relaxation_times": {"field along a": -169.0, "field along b": 42.7, "field along c": 90.6, "mean": -11.8}}, "r²SCAN with spin–orbit coupling": {"equal_mean_free_paths": {"field along a": -110.0, "field along b": 5.21, "field along c": 49.0, "mean": -18.7}, "equal_relaxation_times": {"field along a": -97.7, "field along b": 22.9, "field along c": 70.5, "mean": -1.46}}}, "its_mean_for_equal_paths": {"sign": "All 5 methods with a value have it negative, though they share that assumption.", "range_across_methods_1e-10_m3_C": 5.6, "as_percent_of_their_mean_size": 30.0}, "from_that_mean": {"r²SCAN": {"sign": "as of electrons", "Hall_density_1e22_per_cm3": 0.329, "Hall_density_per_atom": 0.0489, "Hall_mobility_for_each_nm_of_path_cm2_V_s": 2.08}, "PBEsol": {"sign": "as of electrons", "Hall_density_1e22_per_cm3": 0.292, "Hall_density_per_atom": 0.0433, "Hall_mobility_for_each_nm_of_path_cm2_V_s": 2.68}, "LAK": {"sign": "as of electrons", "Hall_density_1e22_per_cm3": 0.396, "Hall_density_per_atom": 0.0588, "Hall_mobility_for_each_nm_of_path_cm2_V_s": 1.59}, "HSE06": {"sign": "as of electrons", "Hall_density_1e22_per_cm3": 0.319, "Hall_density_per_atom": 0.0474, "Hall_mobility_for_each_nm_of_path_cm2_V_s": 1.53}, "r²SCAN with spin–orbit coupling": {"sign": "as of electrons", "Hall_density_1e22_per_cm3": 0.333, "Hall_density_per_atom": 0.0494, "Hall_mobility_for_each_nm_of_path_cm2_V_s": 2.02}}, "by_band_in_r²SCAN_for_equal_paths": {"about": "The bands near the Fermi level, upwards in energy, but for those with next to no part. Two that a screw axis sticks together on a face of the zone count as one.", "bands": [{"percent_of_the_conductivity": 41.1, "part_of_the_mean_Hall_coefficient_1e-10_m3_C": 42.6}, {"percent_of_the_conductivity": 58.9, "part_of_the_mean_Hall_coefficient_1e-10_m3_C": -61.6}]}, "magnetoresistance": {"about": "The rise of the resistivity in a field, in % and to no finer than 0.001, for equal paths. It depends only on the field times the path. A mean is over fields and currents along x, y and z. These values have no lab check.", "transverse_mean": {"r²SCAN": {"100 T nm": 3.2, "1000 T nm": 110.0}, "PBEsol": {"100 T nm": 3.2, "1000 T nm": 100.0}, "LAK": {"100 T nm": 3.1, "1000 T nm": 110.0}, "HSE06": {"100 T nm": 3.6, "1000 T nm": 140.0}, "r²SCAN with spin–orbit coupling": {"100 T nm": 4.5, "1000 T nm": 120.0}}, "longitudinal_mean": {"r²SCAN": {"100 T nm": 1.0, "1000 T nm": 13.0}, "PBEsol": {"100 T nm": 1.0, "1000 T nm": 13.0}, "LAK": {"100 T nm": 1.0, "1000 T nm": 14.0}, "HSE06": {"100 T nm": 1.2, "1000 T nm": 14.0}, "r²SCAN with spin–orbit coupling": {"100 T nm": 0.91, "1000 T nm": 11.0}}, "in_r²SCAN_at_100_T_nm": {"field along x": {"current along x": 1.5, "current along y": 4.8, "current along z": 4.8}, "field along y": {"current along x": 1.9, "current along y": 0.65, "current along z": 0.93}, "field along z": {"current along x": 3.4, "current along y": 3.4, "current along z": 0.97}}}, "Fermi_surface": {"r²SCAN": {"rho_lambda_1e-16_ohm_m2": {"along a": 125.0, "along b": 74.1, "along c": 87.9, "mean": 91.2}, "mean_speed_1e5_m_s": 2.68, "ballistic_conductance_1e15_S_m2": {"(001)": 0.0828, "(100)": 0.0635, "(010)": 0.0926, "(110)": 0.0881, "(101)": 0.0773, "(011)": 0.0915, "(111)": 0.0875}}, "PBEsol": {"rho_lambda_1e-16_ohm_m2": {"along a": 101.0, "along b": 69.7, "along c": 75.0, "mean": 79.9}, "mean_speed_1e5_m_s": 2.38, "ballistic_conductance_1e15_S_m2": {"(001)": 0.096, "(100)": 0.0763, "(010)": 0.102, "(110)": 0.0979, "(101)": 0.0915, "(011)": 0.101, "(111)": 0.0976}}, "LAK": {"rho_lambda_1e-16_ohm_m2": {"along a": 138.0, "along b": 77.7, "along c": 99.1, "mean": 99.4}, "mean_speed_1e5_m_s": 2.85, "ballistic_conductance_1e15_S_m2": {"(001)": 0.0744, "(100)": 0.0576, "(010)": 0.0868, "(110)": 0.0823, "(101)": 0.0695, "(011)": 0.0854, "(111)": 0.0814}}, "HSE06": {"rho_lambda_1e-16_ohm_m2": {"along a": 181.0, "along b": 91.7, "along c": 142.0, "mean": 128.0}, "mean_speed_1e5_m_s": 3.88, "ballistic_conductance_1e15_S_m2": {"(001)": 0.0538, "(100)": 0.0434, "(010)": 0.0708, "(110)": 0.0669, "(101)": 0.0519, "(011)": 0.0687, "(111)": 0.0655}}, "r²SCAN with spin–orbit coupling": {"rho_lambda_1e-16_ohm_m2": {"along a": 127.0, "along b": 74.8, "along c": 90.2, "mean": 92.9}, "mean_speed_1e5_m_s": 2.61, "ballistic_conductance_1e15_S_m2": {"(001)": 0.0806, "(100)": 0.0619, "(010)": 0.091, "(110)": 0.0868, "(101)": 0.0753, "(011)": 0.0901, "(111)": 0.0863}}}, "at_0_K": {"Hall_coefficient_1e-10_m3_C": {"r²SCAN": {"equal_mean_free_paths": {"field along a": -140.0, "field along b": 38.0, "field along c": 70.1, "mean": -10.5}, "equal_relaxation_times": {"field along a": -120.0, "field along b": 30.2, "field along c": 74.6, "mean": -4.98}}, "PBEsol": {"equal_mean_free_paths": {"field along a": -147.0, "field along b": -26.6, "field along c": 9.43, "mean": -54.9}, "equal_relaxation_times": {"field along a": -109.0, "field along b": 18.5, "field along c": 68.7, "mean": -7.15}}, "LAK": {"equal_mean_free_paths": {"field along a": -141.0, "field along b": 39.8, "field along c": 70.1, "mean": -10.4}, "equal_relaxation_times": {"field along a": -124.0, "field along b": 32.1, "field along c": 73.2, "mean": -6.31}}, "HSE06": {"equal_mean_free_paths": {"field along a": -200.0, "field along b": 53.0, "field along c": 85.1, "mean": -20.6}, "equal_relaxation_times": {"field along a": -178.0, "field along b": 44.3, "field along c": 94.7, "mean": -12.9}}, "r²SCAN with spin–orbit coupling": {"equal_mean_free_paths": {"field along a": -144.0, "field along b": 46.0, "field along c": 71.6, "mean": -8.72}, "equal_relaxation_times": {"field along a": -123.0, "field along b": 34.8, "field along c": 79.5, "mean": -2.8}}}, "largest_change_of_a_component_with_finer_meshes_and_sheets_in_r²SCAN": {"equal_mean_free_paths": {"1e-10_m3_C": 0.12, "percent_of_the_largest_component": 0.1}, "equal_relaxation_times": {"1e-10_m3_C": 0.24, "percent_of_the_largest_component": 0.2}}}, "copper_calculated_likewise": {"Hall_coefficient_at_295_K_1e-10_m3_C": {"with_the_phonons'_scattering": {"r²SCAN": -0.399, "PBEsol": -0.389, "RPBE": -0.477}, "equal_mean_free_paths": {"r²SCAN": -0.357, "PBEsol": -0.358, "LAK": -0.35, "HSE06": -0.375}, "equal_relaxation_times": {"r²SCAN": -0.452, "PBEsol": -0.453, "LAK": -0.444, "HSE06": -0.472}}, "transverse_magnetoresistance_at_100_T_nm_percent": {"r²SCAN": 0.027, "PBEsol": 0.027, "LAK": 0.027, "HSE06": 0.028}}, "structure_in_r²SCAN": {"conventional_cell": {"lengths_A": [6.4671, 3.8002, 7.2504], "angles_deg": [90.0, 90.0, 90.0]}, "primitive_vectors_A": [[6.4671, 0.0, 0.0], [0.0, 3.8002, 0.0], [0.0, 0.0, 7.2504]], "fractional_sites": [["Zr", 0.0151, 0.25, 0.1871], ["Zr", 0.4849, 0.75, 0.6871], ["Zr", 0.9849, 0.75, 0.8129], ["Zr", 0.5151, 0.25, 0.3129], ["Ni", 0.1398, 0.25, 0.5615], ["Ni", 0.3602, 0.75, 0.0615], ["Ni", 0.8602, 0.75, 0.4385], ["Ni", 0.6398, 0.25, 0.9385], ["Si", 0.2747, 0.25, 0.8886], ["Si", 0.2253, 0.75, 0.3886], ["Si", 0.7253, 0.75, 0.1114], ["Si", 0.7747, 0.25, 0.6114]]}, "notes_on_the_results": {"doubts": ["In r²SCAN its bands' parts of the mean Hall coefficient for equal paths nearly cancel, so unequal scattering could change even its sign."]}, "run_times": ["r²SCAN relaxation of the crystal, with a search for lower electronic states, in our DFT code (12 atoms): 139 s on 32 vCPUs (AMD EPYC).", "r²SCAN Fermi sheets at 295 K, with their orbits in a magnetic field, in our DFT code (12 atoms): 113 s on 16 vCPUs (AMD EPYC).", "r²SCAN Fermi sheets at 0 K, with their orbits in a magnetic field, in our DFT code, 2 runs (12 atoms): 36 to 53 s each on 16 vCPUs (AMD EPYC, Intel Xeon).", "PBEsol Fermi sheets at 295 K, with their orbits in a magnetic field, in our DFT code (12 atoms): 160 s on 16 vCPUs (Intel Xeon).", "PBEsol Fermi sheets at 0 K, with their orbits in a magnetic field, in our DFT code (12 atoms): 46 s on 16 vCPUs (Intel Xeon).", "LAK Fermi sheets at 295 K, with their orbits in a magnetic field, in our DFT code (12 atoms): 121 s on 16 vCPUs (Intel Xeon).", "LAK Fermi sheets at 0 K, with their orbits in a magnetic field, in our DFT code (12 atoms): 58 s on 16 vCPUs (AMD EPYC 9755).", "HSE06 Fermi sheets at 295 K, with their orbits in a magnetic field, in our DFT code (12 atoms): 183 s on 16 vCPUs (Intel Xeon).", "HSE06 Fermi sheets at 0 K, with their orbits in a magnetic field, in our DFT code (12 atoms): 343 s on 16 vCPUs (Intel Xeon).", "r²SCAN with spin–orbit coupling Fermi sheets at 295 K, with their orbits in a magnetic field, in our DFT code (12 atoms): 355 s on 16 vCPUs (AMD EPYC).", "r²SCAN with spin–orbit coupling Fermi sheets at 0 K, with their orbits in a magnetic field, in our DFT code (12 atoms): 190 s on 16 vCPUs (AMD EPYC 9755)."]}